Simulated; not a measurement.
{"formula": "Ag2InAlSe4", "space_group": "I-4", "property": "Seebeck coefficient against doping and temperature", "of": {"carriers": "holes"}, "method": {"name": "Boltzmann equation at a constant relaxation time, on HSE06's bands with spin–orbit coupling, as our own script fitted them to its levels and r²SCAN's", "program": "The DFT code and BoltzTraP2 26.3.1"}, "notes": ["BoltzTraP2 interpolated the bands from 255 k-points that symmetry leaves distinct, and misses further points near the edges by about 3 meV.", "Each mass is that of one parabolic band with as many holes and the same conductivity or Seebeck coefficient.", "The values without an axis are for grains of all orientations side by side.", "While one sign of carrier conducts, the coefficient depends on how the relaxation time changes with energy, and not on its length. The second set of values has scattering in proportion to the density of states, which in doped crystals missed measurements by more, nearly always falling short, and sometimes had the wrong sign.", "Doping only moves the Fermi level in the static crystal's bands, which is crude at 10²¹ per cm³. Phonon drag and polarons are left out, and whether the crystal can be so doped or so heated isn't calculated.", "The remaining notes are on the crystal's structure and ground state.", "r²SCAN+rVV10 puts Cu's and Ag's filled d levels too high, so such a compound's gap is typically 0.6 to 1.1 eV too narrow, and can close."], "caution": "Some of these results are doubtful; see the notes after them.", "structure": {"cell": {"a": 6.051, "c": 11.316}, "sites": [["Ag", "2a", 0, 0, 0], ["Ag", "2c", 0, 0.5, 0.25], ["In", "2b", 0, 0, 0.5], ["Al", "2d", 0, 0.5, 0.75], ["Se", "8g", 0.2292, 0.2652, 0.632]], "relaxed_in": "r²SCAN+rVV10", "starting_structure": "a calculated one from the Materials Project"}, "values": {"net_doping_per_cm3": [1e+18, 1e+19, 1e+20, 1e+21], "seebeck_coefficient_microvolt_per_K": {"300 K": [510, 318, 162, 73], "600 K": [657, 460, 274, 125], "900 K": [730, 532, 338, 162]}, "seebeck_coefficient_with_scattering_by_density_of_states_microvolt_per_K": {"300 K": [406, 216, 71, 8], "600 K": [537, 340, 159, 38], "900 K": [616, 421, 230, 79]}, "seebeck_coefficient_by_axis_microvolt_per_K": {"a": {"300 K": [530, 336, 169, 72], "600 K": [664, 467, 278, 126], "900 K": [734, 536, 341, 164]}, "c": {"300 K": [483, 293, 149, 73], "600 K": [645, 448, 266, 123], "900 K": [723, 525, 332, 158]}}, "conductivity_over_relaxation_time_1e18_per_ohm_m_s": {"300 K": [0.035, 0.34, 3.0, 23], "600 K": [0.026, 0.26, 2.5, 20], "900 K": [0.02, 0.2, 2.0, 17]}, "conductivity_over_relaxation_time_by_axis_1e18_per_ohm_m_s": {"a": {"300 K": [0.03, 0.3, 2.9, 23], "600 K": [0.025, 0.25, 2.4, 20], "900 K": [0.02, 0.2, 2.0, 17]}, "c": {"300 K": [0.044, 0.42, 3.2, 23], "600 K": [0.028, 0.28, 2.6, 20], "900 K": [0.021, 0.21, 2.0, 17]}}, "undoped_seebeck_coefficient_microvolt_per_K": {"900 K": -679}, "undoped_seebeck_coefficient_with_scattering_by_density_of_states_microvolt_per_K": {"900 K": -858}, "undoped_seebeck_coefficient_by_axis_microvolt_per_K": {"a": {"900 K": -682}, "c": {"900 K": -672}}, "undoped_conductivity_over_relaxation_time_1e18_per_ohm_m_s": {"900 K": 0.00037}, "undoped_conductivity_over_relaxation_time_by_axis_1e18_per_ohm_m_s": {"a": {"900 K": 0.00037}, "c": {"900 K": 0.00037}}, "undoped_carriers_of_each_sign_per_cm3": {"900 K": 2100000000000000.0}, "fermi_level_below_the_valence_band_top_eV": {"300 K": [-0.08, -0.02, 0.06, 0.2], "600 K": [-0.25, -0.13, 0.0, 0.17], "900 K": [-0.44, -0.27, -0.08, 0.13]}, "conductivity_mass_in_electron_masses": {"300 K": [0.81, 0.82, 0.93, 1.2], "600 K": [1.1, 1.1, 1.1, 1.4], "900 K": [1.4, 1.4, 1.4, 1.7]}, "seebeck_mass_in_electron_masses": {"300 K": [1.1, 1.2, 1.5, 2.5], "600 K": [1.8, 1.8, 1.9, 2.4], "900 K": [2.1, 2.1, 2.1, 2.3]}, "highest_power_factor_over_relaxation_time_1e10_W_per_m_K2_s": {"300 K": 12, "600 K": 31, "900 K": 44}, "doping_at_that_power_factor_per_cm3": {"300 K": 9e+20, "600 K": 8e+20, "900 K": 1e+21}, "seebeck_coefficient_at_that_power_factor_microvolt_per_K": {"300 K": 76, "600 K": 138, "900 K": 165}, "with_a_coefficient_of_at_least_100_microvolt_per_K": {"highest_power_factor_over_relaxation_time_1e10_W_per_m_K2_s": {"300 K": 11}, "doping_at_that_power_factor_per_cm3": {"300 K": 4e+20}, "seebeck_coefficient_at_that_power_factor_microvolt_per_K": {"300 K": 100}}, "gap_of_these_bands_eV": 1.57}, "ground_state": {"method": "r²SCAN+rVV10", "program": "dft", "energy_above_hull_meV_per_atom": 1, "magnetic_order": "none"}, "notes_on_the_results": {"notes": ["The bands are r²SCAN's, corrected by a fit to HSE06's own levels at 37 k-points. Near the edges the fit misses a point that is left out of it by about 3 meV, on average.", "The bands have a gap of 1.57 eV, against a gap of 1.03 eV in r²SCAN with spin–orbit coupling.", "Within 0.3 eV of their top, the valence bands have maxima at Γ (one valley), at Γ (one valley, 0.13 eV lower) and at a point near k = (0.54, 0, 0.01) (4 valleys, with one spin, 0.23 eV lower). Here k is in the reciprocal axes of the conventional cell. Valleys with a barrier of under 15 meV between them count as one. Where the coupling parts the spins, a valley that is named for a point may lie beside it.", "The undoped values hang on the gap, and the coefficient above all on the assumption that electrons and holes have the same relaxation time. At 900 K they hold only for a perfect crystal, since a real one's defects can outnumber so few carriers. At 900 K the coefficient can be tens of μV/K off, since the sums count no state over 18 kT from the Fermi level. At 300 and 600 K the gap is too wide for the sums to give them.", "The highest power factor is sought among the dopings of 10¹⁷ to 10²¹ per cm³ that give the coefficient the carriers' own sign, and leave the Fermi level within 0.5 eV of the gap. At 300 K its coefficient is under 100 μV/K in size, so the carriers' own conduction of heat would leave a poor thermoelectric."], "on_the_method": {"known_error": "In our only tests with gaps over 1 eV in r²SCAN, on three oxides and TiCoSb, whose gaps reach 2.2 eV, it fell short of all 14 measured coefficients, typically by a third."}}, "run_times": {"this_property": ["r²SCAN single point, 2 runs (8 atoms): 12 s (200 k-points) and 14 s (4×4×4 k-mesh) on 4 vCPUs.", "r²SCAN single point with band energies, 2 runs (8 atoms, 4×4×4 k-mesh): 11 s (bands at 62 k-points) and 13 s (bands at 3 k-points) on 4 vCPUs.", "r²SCAN+SOC single point with band energies, 5 runs (8 atoms, 4×4×4 k-mesh): from 18 s (bands at 21 k-points) to 43 s (bands at 122 k-points) on 16 vCPUs (AMD EPYC), summing to 2.5 min.", "r²SCAN+SOC single point with band energies, 3 runs (8 atoms, 4×4×4 k-mesh): from 24 s (bands at 4 k-points) to 32 s (bands at 5 k-points) on 4 vCPUs (AMD EPYC), summing to 81 s.", "Gaussian-process model of a hybrid's correction to the bands, 3 runs: 1 s each on 4 vCPUs (AMD EPYC), summing to 3 s.", "HSE06+SOC single point with band energies, 2 runs (8 atoms, 16 k-points, light settings): 3.0 min (bands at 18 k-points) and 3.4 min (bands at 14 k-points) on 16 vCPUs (AMD EPYC).", "BoltzTraP2, band interpolation and Boltzmann transport (8 atoms, 10 bands, 255 irreducible k-points): 8 s on 4 vCPUs (AMD EPYC).", "BoltzTraP2, band interpolation and search for valleys (8 atoms, 10 bands, 255 irreducible k-points): 8 s on 4 vCPUs (AMD EPYC).", "Together these used 2.6 vCPU-hours."]}}